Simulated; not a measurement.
{"formula": "Cs4RhO5", "space_group": "I4", "property": "refractive index and optical absorption", "method": {"name": "r²SCAN by independent particles, moved to HSE06's gap, without excitons, local fields, phonons or spin–orbit coupling", "program": "dft", "known_error": "We have no test on magnets, and in our tests on 54 other crystals with direct gaps over 1.2 eV, it missed the refractive index measured below the gap by 3% on average."}, "notes": ["In a magnet one shift for all transitions is crude, and those within an ion's own shell, which colour many such crystals, are missing.", "The onsets share the error of HSE06's gap. In our one test on a magnet of a 4d or 5d metal HSE06's gap was about 2 eV wider than the measured one, and in 44 magnetic insulators of 3d metals it missed by 0.7 eV on average.", "The remaining notes are on the crystal's structure and ground state.", "r²SCAN can choose the wrong magnetic order, or give one to a crystal that really has none."], "caution": "The crystal's structure or ground state is in some doubt; see the notes after the results.", "values": {"refractive_index_at_long_wavelengths": 2.09, "electronic_permittivity": 4.39, "refractive_index_at_589_nm": 2.5, "refractive_index_at_589_nm_by_polarisation": {"across c": 2.69, "along c": 2.07}, "birefringence_at_long_wavelengths": 0.275, "birefringence_at_589_nm": 0.619, "abbe_number": null, "onset_of_direct_absorption_at_1_per_μm_eV": 2.16, "onset_above_band_gap_eV": 0.03, "onset_of_direct_absorption_at_10_per_μm_eV": 2.7, "direct_absorption_at_589_nm_per_μm": 0, "efficiency_of_an_ideal_solar_cell_0.5_μm_thick_by_direct_absorption_percent": 18.3}, "structure": {"cell": {"a": 8.834, "c": 5.884}, "sites": [["Cs", "8c", 0.105, 0.2986, 0], ["Rh", "2a", 0, 0, 0.4517], ["O", "2a", 0, 0, 0.1401], ["O", "8c", 0.0686, 0.2027, 0.5027]], "relaxed_in": "r²SCAN", "starting_structure": "a calculated one from the Alexandria database"}, "ground_state": {"method": "r²SCAN", "program": "dft", "energy_above_hull_meV_per_atom": 26, "magnetic_order": "antiferromagnetic"}, "notes_on_the_results": {"notes": ["Every transition is moved up by 0.96 eV, which makes the least direct gap 2.16 eV, as in HSE06. The band gap in HSE06 is 2.12 eV, and without phonons nothing is absorbed between the two.", "The transition across r²SCAN's least direct gap is forbidden or nearly so: its Kane energy 2|p|²/m is under 0.01 eV. The first transition at that point whose mean Kane energy is 1 eV or more lies 2.08 eV higher.", "The polarisations' onsets lie close together: their spread, from where one reaches 1 per μm to where all do, is 0.05 eV.", "Up to 9 eV, the mean ε₂, smoothed by 0.1 eV, has 7 peaks, of which the lowest in energy and the most prominent are 1.3 at 2.3 eV, 7.3 at 2.8 eV, 4.5 at 4.2 eV and 5.0 at 7.2 eV.", "The mean index rises by 0.3060 from 656 to 486 nm, for an Abbe number of 4.9, which doesn't count, since the crystal absorbs at or near those wavelengths.", "Sunlight (AM1.5G) offers 12.0 mA/cm² above the band gap of 2.12 eV, of which a film 500 nm thick on a mirror, with no reflection at its front, absorbs 10.9. With only the radiative loss of a perfect absorber with that gap, a film's efficiency would be 18.3%.", "The remaining notes are on the crystal's structure and ground state.", "Without a U, the gap in r²SCAN of a compound with moments on an open d shell can be several times too narrow.", "The ground state leaves out spin–orbit coupling, which is strong on Rh, and can change or remove the moments, and with them the order and any gap."]}, "run_times": {"this_property": ["HSE06 single point with band energies (20 atoms, 16 k-points, bands at 5 k-points, spin-polarised): 72 s on 16 vCPUs (AMD EPYC).", "r²SCAN single point with independent-particle optics (20 atoms, 90 k-points, 45-point k-mesh for the optics, 179 bands, k·p interpolation between the k-points, spin-polarised): 77 s on 16 vCPUs (Intel Xeon).", "r²SCAN single point with independent-particle optics (20 atoms, 90 k-points, 1 k-point for the optics, 40 empty bands, spin-polarised): 43 s on 16 vCPUs (AMD EPYC).", "Together these used 51 vCPU-minutes."]}}